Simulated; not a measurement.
{"reaction": "Ge(OMe)4 → GeH(OMe)3 + HCHO", "what": "β-Hydride elimination from OMe in tetramethoxygermane, in the gas", "ligands": {"OMe": "methoxo"}, "about": "Each species is calculated as one uncharged molecule in vacuum, in its lowest form found, whatever its form in a real solid, liquid or vapour. Molecules are chosen to fill series, and some have never been made.", "series": ["β-Hydride elimination from OMe in M(OMe)4, in the gas", "β-Hydride elimination from X in GeX4, in the gas", "β-Hydride elimination from OMe in Ge(OMe)Z3, in the gas"], "method": {"program": "The DFT code, in Gaussian basis sets, with all electrons and scalar relativity (X2C).", "structures": "Shapes, conformers and spins were searched with the learned potential OrbMol-v2. The lowest few of each spin were then relaxed in PBE0-D3(BJ), which also gave the harmonic vibrations. That used x2c-TZVPPall on C and H, and the energies' basis on other atoms.", "energies": "Single points on those structures, each with a search for lower electronic states, in x2c-TZVPPall (quadruple zeta from K on) with added diffuse functions, and with no counterpoise correction. Open shells are unrestricted, and so is a singlet where that lowers it. Each species has the spin that is lowest in ωB97M-V, which is the main method. ωB97M(2) is a double hybrid.", "CCSD(T)": "On restricted Hartree–Fock orbitals, in x2c-TZVPPall, plus MP2's change on going to x2c-QZVPPall with added diffuse functions. Hf to Hg instead have cc-pwCVTZ-PP and cc-pwCVQZ-PP, with core potentials. The valence is correlated, with any shells just under it, and the rest is frozen. It isn't extrapolated to a complete basis.", "thermal_terms": "An ideal gas at 1 bar, of rigid rotors with PBE0-D3(BJ)'s unscaled harmonic vibrations. The entropy of modes under about 100 cm⁻¹ is damped by Grimme's formula. Only one conformer counts, so entropies and free energies of floppy molecules are rough. All the methods share these terms, and the spin–orbit shift.", "charges_and_bond_orders": "Intrinsic charges and spin populations come from the DFT code's own form of intrinsic atomic orbitals, and bond orders are Wiberg–Mayer indices in similar orbitals.", "spin_orbit_coupling": "Only degenerate radicals' first-order lowering is counted, from their PBE0 orbitals, or for a free atom from the DFT code's built-in PBE atom."}, "check_against_measurements": "This kind of step is unchecked, as the check had no such case. On 16 measured enthalpies of reductive elimination (of H2, CH4, SiH4 or a halogen, mostly from groups 13 and 14), ωB97M-V is off by a mean of 11 kJ/mol (3.7%), and passes the marks that were set beforehand.", "check_of_the_search": "Of 139 random reactions that were searched again, with 2.5 times the effort and other random starts, 0 of 263 species and 2 of 32 saddles came out over 4 kJ/mol lower. The largest fall in a barrier was 41 kJ/mol (13%). The reaction enthalpies moved by a mean of 0.1 kJ/mol (0.04%). That leaves out 1 whose repeat hadn't ended.", "products_less_reactants": {"enthalpy_at_298_K_kJ_per_mol": {"ωB97M-V": 127.2, "PBE0-D3(BJ)": 133.5, "r²SCAN-D4": 134.3, "ωB97M(2)": 128.5, "CCSD(T)": 128.4}, "agreement": "The 5 values agree on its sign. They span 7 kJ/mol, or 6% of ωB97M-V's.", "its_parts_kJ_per_mol": {"ωB97M-V electronic energy": 146.1, "spin–orbit shift": 0.0, "PBE0-D3(BJ) zero-point energy": -20.3, "heating to 298 K": 1.5}, "PBE0-D3(BJ)_entropy_at_298_K_J_per_mol_K": 167, "ωB97M-V_Gibbs_energy_at_1_bar_kJ_per_mol": {"298 K": 77, "500 K": 41, "700 K": 5}, "D3(BJ)_dispersion's_part_of_PBE0's_value_kJ_per_mol": 6.3}, "barrier": {"path": "One step, in the reactant's spin, in which a hydrogen moves from the ligand's β carbon to the centre, through a four-membered ring. No other mechanism was searched, and one may be faster.", "search": "It's the lowest found in 40 tries with the learned potential OrbMol-v2, refined in PBE0-D3(BJ). Only the potential's own saddle, which lies close by, was followed downhill to both sides.", "check_against_measurements": "This reaction counts as unchecked, as the check had too few cases like it. A check on 9 measured activation energies (of β-hydride elimination from alkyls of B, Al and Ga, and of the decay of SiH4, Si2H6 and GeH4) missed its marks, as only 5 gave a saddle in PBE0. With ωB97M-V added for such saddles, 9 of the same cases give one, and ωB97M-V is off by a mean of 10 kJ/mol (6.3%), and most on Si2H6, whose saddle lies under its products. Its changes between like molecules are 83% off, and too few are clear for a verdict.", "from_the_separate_reactants_to_the_saddle_without_tunnelling": {"enthalpy_at_298_K_kJ_per_mol": {"ωB97M-V": 271.1, "PBE0-D3(BJ)": 260.7, "r²SCAN-D4": 251.7, "ωB97M(2)": 275.4, "CCSD(T)": 278.4}, "agreement": "The 5 values agree on its sign. They span 27 kJ/mol, or 10% of ωB97M-V's.", "its_parts_kJ_per_mol": {"ωB97M-V electronic energy": 287.0, "spin–orbit shift": 0.0, "PBE0-D3(BJ) zero-point energy": -13.7, "heating to 298 K": -2.3}, "PBE0-D3(BJ)_entropy_at_298_K_J_per_mol_K": -6, "ωB97M-V_Gibbs_energy_at_1_bar_kJ_per_mol": {"298 K": 273, "500 K": 273, "700 K": 272}, "D3(BJ)_dispersion's_part_of_PBE0's_value_kJ_per_mol": -2.9}, "saddle_in_PBE0-D3(BJ)": {"imaginary_wavenumber_cm⁻¹": 535, "breaking": [{"bond": "C–H", "length_Å": 1.429, "order": 0.42}, {"bond": "Ge–O", "length_Å": 2.234, "order": 0.21}], "forming": [{"bond": "Ge–H", "length_Å": 1.671, "order": 0.39}], "moving_hydrogen's_intrinsic_charge_e": -0.04, "centre's_intrinsic_charge_e": 1.57, "atoms_Å": "Ge 0.000 0.000 0.000; C 1.016 2.137 1.500; O 1.222 1.116 0.540; H 0.202 2.807 1.210; H 0.792 1.721 2.481; H 1.943 2.711 1.541; C -0.635 -1.223 1.938; O -0.853 0.032 2.064; H 0.015 -1.518 0.700; H 0.166 -1.705 2.525; H -1.470 -1.910 1.718; C 1.057 0.076 -2.526; O 0.757 -0.744 -1.413; H 1.501 -0.564 -3.291; H 1.776 0.859 -2.267; H 0.157 0.539 -2.940; C -2.398 1.455 0.008; O -1.539 0.524 -0.625; H -2.527 1.225 1.065; H -2.014 2.474 -0.098; H -3.360 1.393 -0.503"}}, "rates": {"method": "Transition-state theory for this one path, with no tunnelling or recrossing. It's capped where the step or its reverse would outrun the collisions of hard spheres 5 Å across. It's the forward rate alone, in the high-pressure limit, so a small molecule at a reactor's pressure can be far slower, and a surface far faster. The rates aren't checked against measurements, and an error of 10 kJ/mol changes one 8-fold at 300 °C. The methods share their entropies, whose error can be tenfold too, and isn't in the spread.", "200 °C": {"log10_of_the_rate_per_s": {"ωB97M-V": -17.1, "PBE0-D3(BJ)": -16.0, "r²SCAN-D4": -15.0, "ωB97M(2)": -17.6, "CCSD(T)": -17.9}, "spread_across_methods_in_powers_of_ten": 2.9, "in_ωB97M-V": {"set_by": "the saddle", "ΔH_kJ_per_mol": 270, "log10_of_the_prefactor_of_exp(−ΔH/RT)_per_s": 12.7}}, "300 °C": {"log10_of_the_rate_per_s": {"ωB97M-V": -11.8, "PBE0-D3(BJ)": -10.8, "r²SCAN-D4": -10.0, "ωB97M(2)": -12.1, "CCSD(T)": -12.4}, "spread_across_methods_in_powers_of_ten": 2.4, "in_ωB97M-V": {"set_by": "the saddle", "ΔH_kJ_per_mol": 270, "log10_of_the_prefactor_of_exp(−ΔH/RT)_per_s": 12.9}}, "400 °C": {"log10_of_the_rate_per_s": {"ωB97M-V": -8.0, "PBE0-D3(BJ)": -7.2, "r²SCAN-D4": -6.5, "ωB97M(2)": -8.3, "CCSD(T)": -8.5}, "spread_across_methods_in_powers_of_ten": 2.1, "in_ωB97M-V": {"set_by": "the saddle", "ΔH_kJ_per_mol": 270, "log10_of_the_prefactor_of_exp(−ΔH/RT)_per_s": 13.0}}}, "species": [{"species": "Ge(OMe)4", "name": "tetramethoxygermane", "formula": "C4H12GeO4", "spin": "singlet", "starts_relaxed": {"by the learned potential": 32, "by DFT, until clearly higher": 3}, "in_PBE0-D3(BJ)": {"bonds_to_the_centre": [{"ligand": "OMe", "count": 4, "distances_Å": {"Ge–O": 1.749}, "bond_order": 0.78, "relaxed_force_constant_N_per_m": 413, "ligand's_intrinsic_charge_e": -0.42}], "angles_degrees": {"O–Ge–O": [107, 114]}, "centre's_charge_e": {"intrinsic": 1.67, "Bader": 2.49}, "dipole_moment_D": 0.04, "highest_filled_level_eV": -8.12, "orbital_gap_eV": 7.87, "zero_point_energy_kJ_per_mol": 443.4, "entropy_at_298_K_J_per_mol_K": 492, "strongest_harmonic_infrared_bands_[cm⁻¹,km/mol]": [[680, 215], [1105, 860], [3023, 248], [3092, 109], [3122, 96]], "atoms_Å": "Ge 0.000 0.000 0.000; C -1.197 -0.711 2.353; O -0.391 -1.138 1.269; H -1.298 -1.555 3.037; H -0.740 0.125 2.889; H -2.196 -0.412 2.020; C -1.924 -0.510 -1.874; O -1.359 0.453 -1.002; H -1.185 -0.894 -2.583; H -2.352 -1.352 -1.322; H -2.723 -0.019 -2.430; C 2.295 -1.417 -0.462; O 1.173 -0.774 -1.039; H 2.931 -0.710 0.080; H 2.875 -1.852 -1.276; H 1.994 -2.215 0.223; C 0.782 2.621 -0.007; O 0.577 1.458 0.774; H 1.571 2.474 -0.752; H -0.132 2.929 -0.521; H 1.091 3.419 0.670"}}, {"species": "GeH(OMe)3", "name": "trimethoxygermane", "formula": "C3H10GeO3", "spin": "singlet", "starts_relaxed": {"by the learned potential": 32, "by DFT, until clearly higher": 3}, "in_PBE0-D3(BJ)": {"bonds_to_the_centre": [{"ligand": "H", "count": 1, "distances_Å": {"Ge–H": 1.516}, "bond_order": 0.89, "relaxed_force_constant_N_per_m": 286, "ligand's_intrinsic_charge_e": -0.1}, {"ligand": "OMe", "count": 2, "distances_Å": {"Ge–O": 1.762}, "bond_order": 0.78, "relaxed_force_constant_N_per_m": 389, "ligand's_intrinsic_charge_e": -0.44}, {"ligand": "OMe", "count": 1, "distances_Å": {"Ge–O": 1.751}, "bond_order": 0.81, "relaxed_force_constant_N_per_m": 410, "ligand's_intrinsic_charge_e": -0.42}], "angles_degrees": {"H–Ge–O": [106, 110, 115], "O–Ge–O": [105, 108, 113]}, "centre's_charge_e": {"intrinsic": 1.4, "Bader": 2.23}, "dipole_moment_D": 1.43, "highest_filled_level_eV": -7.93, "orbital_gap_eV": 7.75, "zero_point_energy_kJ_per_mol": 352.9, "entropy_at_298_K_J_per_mol_K": 441, "strongest_harmonic_infrared_bands_[cm⁻¹,km/mol]": [[648, 118], [702, 85], [1111, 371], [1130, 172], [3009, 112]], "atoms_Å": "Ge 0.000 0.000 0.000; H 0.702 1.025 -0.867; C -2.582 -0.933 0.061; O -1.649 -0.116 -0.611; H -2.893 -0.487 1.011; H -2.188 -1.936 0.259; H -3.463 -1.031 -0.576; C 0.716 -2.341 -1.233; O 0.716 -1.613 -0.023; H 1.110 -3.336 -1.024; H 1.354 -1.873 -1.991; H -0.292 -2.446 -1.649; C -0.025 -0.453 2.728; O 0.067 0.492 1.679; H 0.283 0.047 3.647; H 0.625 -1.315 2.559; H -1.052 -0.810 2.857"}}, {"species": "HCHO", "name": "formaldehyde", "formula": "CH2O", "smiles": "C=O", "spin": "singlet"}], "run_times": ["search over shapes, conformers and spins, with the learned potential OrbMol-v2, 3 runs (4 to 21 atoms): 12 to 188 s each on 4 vCPUs (AMD EPYC, Intel Xeon).", "PBE0-D3(BJ) relaxations and vibrations, in the DFT code, 2 runs (17 to 21 atoms): 252 to 301 s each on 8 vCPUs (AMD EPYC).", "single points in four functionals, with PBE0's charges and bond orders, in the DFT code, 3 runs (17 to 21 atoms): 76 to 140 s each on 8 vCPUs (AMD EPYC).", "PBE0-D3(BJ) relaxations and vibrations, in the DFT code (4 atoms): 8 s on 4 vCPUs (AMD EPYC).", "single points in four functionals, with PBE0's charges and bond orders, in the DFT code (4 atoms): 11 s on 4 vCPUs (AMD EPYC).", "CCSD(T) in a triple-zeta basis, and MP2 in a quadruple-zeta one, in the DFT code, 2 runs (21 atoms): 414 to 445 s each on 32 vCPUs (AMD EPYC).", "CCSD(T) in a triple-zeta basis, and MP2 in a quadruple-zeta one, in the DFT code (17 atoms): 329 s on 16 vCPUs (AMD EPYC).", "CCSD(T) in a triple-zeta basis, and MP2 in a quadruple-zeta one, in the DFT code (4 atoms): 4 s on 4 vCPUs (AMD EPYC).", "search for the saddle point, with the learned potential OrbMol-v2 (21 atoms): 578 s on 4 vCPUs (AMD EPYC).", "PBE0-D3(BJ) saddle search and vibrations, in the DFT code (21 atoms): 180 s on 8 vCPUs (AMD EPYC)."]}